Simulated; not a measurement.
{"formula": "Hf2CuZn3", "space_group": "Fmmm", "property": "optical response and colour of a metal", "method": {"name": "r²SCAN", "program": "dft", "known_error": "In our tests on 21 metals, its reflectance near 633 nm missed the measured one by 4 percentage points in the median, but by 19 to 28 in copper, TiN and AuAl₂, and in an earlier test by 38 in VN."}, "notes": ["The spectrum is that of independent particles, without local fields or spin–orbit coupling. The free electrons' damping isn't calculated, but taken as 0.1 eV. The transitions between bands are smeared by 0.1 eV, and their lifetimes, which would smooth peaks and dips, are left out.", "A reflectance is a flat surface's at normal incidence, and the colour is that of its mirror reflection in daylight. They and ε are means over polarisations. The film is free-standing and has that mean ε, and the sunlight is AM1.5G. The sphere is far smaller than the wavelength, and a value for a range is a mean over photon energy.", "The lowest plasmon is taken as the first energy at which ε₁ rises through zero with an ε₂ under 2, or under 5 if that zero is sharp. The strongest peak of energy loss can lie far higher. Over 8 eV ε₁ often grazes zero, so the plasmon can be many eV wide, and another zero could have counted. Its energy hasn't been tested against measurement."], "values": {"unscreened_plasma_energy_of_free_electrons_eV": 5.01, "least_unscreened_plasma_energy_over_polarisations_eV": 4.37, "polarisation_of_plasmon_and_onset": "along a", "lowest_plasmon_eV": 15.81, "interband_onset_eV": null, "reflectance_percent": {"450 nm": 41, "550 nm": 50, "633 nm": 56, "650 nm": 57}, "permittivity_at_633_nm": {"ε1": -5.2, "ε2": 17}, "interband_ε2": {"0.5 eV": 15, "0.75 eV": 9.3, "1 eV": 16, "1.25 eV": 20, "1.5 eV": 21, "2 eV": 15, "3 eV": 9.9, "5 eV": 9.8}, "plasmonic_quality_−ε1/ε2_at_633_nm": 0.31, "colour_CIELAB": {"L*": 76, "a*": 2, "b*": 10, "C*": 10}, "sunlight_absorbed_by_an_opaque_piece_percent": 45, "daylight_through_a_10_nm_film_percent": 33, "width_of_hyperbolic_range_eV": 0.0, "absorption_of_a_small_sphere_in_water_um2_per_um3": {"400 to 700 nm": 19, "700 to 1350 nm": 6.7}, "mean_interband_ε2_from_800_to_2500_nm": 16}, "structure": {"cell": {"a": 6.166, "b": 8.513, "c": 14.751}, "sites": [["Hf", "8f", 0.25, 0.25, 0.25], ["Hf", "8g", 0.2467, 0, 0], ["Cu", "8i", 0, 0, 0.1668], ["Zn", "8i", 0, 0, 0.3325], ["Zn", "16m", 0, 0.2485, 0.0838]], "relaxed_in": "r²SCAN", "starting_structure": "a calculated one from the Alexandria database"}, "ground_state": {"method": "r²SCAN", "program": "dft", "energy_above_hull_meV_per_atom": 43, "magnetic_order": "none"}, "notes_on_the_results": {"notes": ["The free electrons' plasma energy is 5.01 eV (6.1 along a, 4.4 along b and 4.4 along c). The plasmon is given for light polarised along a, where the crystal conducts best. That polarisation's ε₁ first rises through zero at 1.36 eV, but with an ε₂ of 27 that is too damped to count as a plasmon. The lowest zero that is sharp, or has little loss, is the plasmon at 15.81 eV.", "Up to 8 eV, the mean ε₂ of the transitions between bands has local peaks of 23 at 1.7 eV and 10 at 5.2 eV. For light polarised along a, the ε₂ of the transitions between bands is already over 1 at 0.3 eV, the lowest energy that is looked at, so no onset is given. A clear window, in which it stays under 1 just above the plasmon, is looked for only where the plasmon lies under 5 eV.", "At 633 nm, by axis, ε is −16 + 21i along a, 0.00 + 15i along b and 0.39 + 15i along c. Depending on the polarisation, it reflects 72% along a, 49% along b and 48% along c, a contrast of 23 points by the unrounded values.", "The absorption of a small sphere of it in water has no strong, clear peak between 0.5 and 5 eV, but rises to 44 μm² per μm³ by 5 eV. The sphere's plasmon needs ε₁ near −3.5 and a small ε₂.", "From 1.53 eV to 3.87 eV, ε₁ is negative for one polarisation and positive for another, and that is the widest of several such stretches. But to count as hyperbolic it has to be larger in size than ε₂ in both, and no such range is 0.05 eV wide. Within that stretch it comes nearest at 2.74 eV, where ε is −3.6 + 9.3i along a, 3.8 + 9.7i along b and 3.6 + 9.8i along c."]}, "run_times": {"this_property": ["r²SCAN single point with independent-particle optics (12 atoms, 300 k-points, 150-point k-mesh for the optics, 189 bands, k·p interpolation between the k-points): 4.6 min on 4 vCPUs (Intel Xeon)."]}}